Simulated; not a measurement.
{"property": "charge levels of a point defect", "host": "4H-SiC", "formula": "SiC", "space_group": "P6_3mc", "defect": "vanadium (V, which isn't a vacancy) on a site of Si", "symbol": "V_Si", "method": "The defects' values and the gaps are calculated by DFT, and not measured. The main ones are the hybrid HSE06's, with r²SCAN's beside them where those were obtained. The program is the DFT code, a plane-wave PAW code, at 420 eV, with one mean-value k-point in each supercell. In every functional the cell is held at r²SCAN's lattice, and the host's sites and the distances between them are r²SCAN's. At each charge r²SCAN relaxed many starts in the small cell (sites, bonds made or broken, spins and random moves), and the best of those in the main cell. HSE06 then relaxed the best few at the charges that might be stable, with further starts where a carrier might settle on one atom. In the main cell the lowest states' energies add r²SCAN's change from that k-point to a 2×2×2 mesh. Charged cells have Kumagai and Oba's correction (Phys. Rev. B 89, 195205), by our own code, with the static permittivity. Band edges are the perfect crystal's in the same functional, a hybrid's from a coarse mesh plus r²SCAN's change to a fine one, and they aren't shifted to the measured gap. As a check of the size, r²SCAN's lowest structures were relaxed again in the large cell. There is no spin–orbit coupling, dispersion term or vibrational energy. Each run's spin is collinear and fixed. Open shells with no net spin were tried only on dangling bonds in a covalent crystal, or where some moments had turned over by themselves. Holes on separate anions were mostly tried only with parallel spins, so their net spin is undecided.", "known_error": "Against 60 measured levels of pairs, most of them in Si and none a deep one in an oxide, this method's HSE06 missed by 0.09 eV on average and by at most 0.42, so close levels or spins may be in the wrong order, and 14 of the 60 came out metastable or at or beyond a band's edge. Against 18 measured binding energies HSE06 missed by 0.21 eV on average and by at most 0.74, nearly always binding too strongly. Other functionals' values weren't checked against measurements. Levels in wide-gap oxides and nitrides are probably less sure, since they move with the share of exact exchange. The large cell moved about 95% of r²SCAN's levels and bindings by 0.09 eV or less, though it tends to move a layered host's further. Searching 61 defects again, with three times the random moves, found a lower state in HSE06 for 5 of them, by 0.2 to 0.5 eV, and at 7 of 183 stable charges.", "definitions": "Each charge has the lowest sites, shape and spin that were found for it, so a level may join states on unlike sites. Levels are thermodynamic. Stable charges, structures and unlabelled values are HSE06's. A level at or just beyond an edge is of a localised state, and may lie inside the real gap, above all where HSE06's is too narrow. Another functional's values are for the same charges, from its own valence band, and may lie outside its own gap. They're left out where no such state was obtained in it, or its lowest isn't counted. A state isn't counted if a carrier has over 30% of its weight spread on the far half of the atoms, so shallow, hydrogen-like levels are missing, and such a donor or acceptor shows as charged across the gap. Nor is one in which the host breaks down at an extreme charge, by joining its anions with more holes than the parts bring or by further atoms leaving their sites, though most that have a milder charge's shape do count, as do most pairs with v_O at +2. Such states weren't searched in full. A state's energy is its cell's less the perfect cell's, with its electrons exchanged at the valence band's top and no reservoir for its atoms. Its nearest atoms are in Å from its middle. An atom's moment is the spin in its share of the cell, which can be a neighbour's dangling bond's. A small v is a vacancy.", "notes_with_values_in_HSE06_unless_they_name_another_method": [], "band_gap_eV": {"HSE06": 3.14, "r2SCAN": 2.6}, "stable_charges_in_HSE06": [1, 0, -1], "charge_transition_levels": [{"transition": "(+1/0)", "above_valence_band_eV": {"HSE06": 1.08, "r2SCAN": 0.99, "r2SCAN_in_the_large_cell": 0.99}, "below_conduction_band_in_HSE06_eV": 2.06}, {"transition": "(0/-1)", "above_valence_band_eV": {"HSE06": 1.96, "r2SCAN": 1.76, "r2SCAN_in_the_large_cell": 1.76}, "below_conduction_band_in_HSE06_eV": 1.18}], "states": [{"method": "HSE06, with r²SCAN's change to the finer mesh in its energy", "charge": 1, "stable_for_fermi_levels_eV": [0.0, 1.08], "net_spin_μB": 0, "structure": "One V lies on a 4-fold site of Si, with 4 C at 1.90 to 1.91 Å.", "energy_eV": {"HSE06": -2273.862}, "of_which_Kumagai_Oba_correction_eV": 0.219, "nearest_atoms": ["V 0.00 0.00 0.00", "C 0.00 0.00 1.90", "C -1.56 0.91 -0.64", "C 0.00 -1.80 -0.64", "C 1.56 0.90 -0.64"]}, {"method": "HSE06, with r²SCAN's change to the finer mesh in its energy", "charge": 0, "stable_for_fermi_levels_eV": [1.08, 1.96], "net_spin_μB": 1, "structure": "One V lies on a 4-fold site of Si, with 4 C at 1.95 to 1.99 Å. Its largest moments, in μB, are 1.00 on V.", "energy_eV": {"HSE06": -2272.783}, "of_which_Kumagai_Oba_correction_eV": 0, "nearest_atoms": ["V 0.00 0.00 0.00", "C 0.00 1.86 -0.58", "C 1.60 -0.95 -0.61", "C -1.61 -0.95 -0.61", "C 0.00 0.01 1.99"], "next_state_found": {"method": "HSE06, with r²SCAN's change to the finer mesh in its energy", "higher_by_eV": {"HSE06": 0.05}, "net_spin_μB": 1, "structure": "One V lies on a 4-fold site of Si, with 4 C at 1.96 to 1.97 Å. Its largest moments, in μB, are 0.99 on V."}}, {"method": "HSE06, with r²SCAN's change to the finer mesh in its energy", "charge": -1, "stable_for_fermi_levels_eV": [1.96, 3.14], "net_spin_μB": 2, "structure": "One V lies on a 4-fold site of Si, with 4 C at 2.02 to 2.05 Å. Its largest moments, in μB, are 1.85 on V.", "energy_eV": {"HSE06": -2270.82}, "of_which_Kumagai_Oba_correction_eV": 0.112, "nearest_atoms": ["V 0.00 0.00 0.00", "C 1.67 -0.96 -0.61", "C 0.00 1.92 -0.61", "C -1.67 -0.96 -0.61", "C 0.00 0.00 2.05"], "next_state_found": {"method": "HSE06, with r²SCAN's change to the finer mesh in its energy", "higher_by_eV": {"HSE06": 0.06}, "net_spin_μB": 2, "structure": "One V lies on a 4-fold site of Si, with 4 C at 2.01 to 2.03 Å. Its largest moments, in μB, are 1.82 on V."}}, {"method": "HSE06, with r²SCAN's change to the finer mesh in its energy", "charge": -2, "stable_for_fermi_levels_eV": null, "net_spin_μB": 3, "structure": "One V lies on a 4-fold site of Si, with 4 C at 2.05 to 2.07 Å. Its largest moments, in μB, are 2.19 on V.", "energy_eV": {"HSE06": -2267.111}, "of_which_Kumagai_Oba_correction_eV": 0.535}], "search": {"charges_tried": [-3, -2, -1, 0, 1, 2, 3], "r2SCAN_relaxations_in_the_small_cell": 434, "r2SCAN_relaxations_in_the_main_cell": 29, "HSE06_relaxations": 8}, "host_crystal": {"lattice": "relaxed in r²SCAN", "primitive_cell_Å": ["3.0775 0.0000 0.0000", "-1.5388 2.6652 0.0000", "0.0000 0.0000 10.0765"], "atoms_Å": ["Si 0.0000 0.0000 10.0762", "Si 0.0000 0.0000 5.0380", "Si 0.0000 1.7768 2.5194", "Si 1.5388 0.8884 7.5577", "C 0.0000 0.0000 1.8885", "C 0.0000 0.0000 6.9268", "C 0.0000 1.7768 4.4143", "C 1.5388 0.8884 9.4526"], "static_permittivity_in_r2SCAN_xx_yy_zz": [9.7, 9.7, 10.4], "supercells": {"small": {"atoms": 96, "nearest_image_Å": 10.7}, "main": {"atoms": 160, "nearest_image_Å": 12.3, "matrix": [[0, 4, 0], [2, -1, -1], [-5, -2, 0]], "k_point": [0.188, 0.145, 0.25]}, "large": {"atoms": 320, "nearest_image_Å": 15.9}}}, "run_times": ["search of many r²SCAN relaxations, four at a time, in the small cell, 7 runs (96 atoms): 613 to 1,587 s each on 16 vCPUs (AMD EPYC).", "r²SCAN relaxation, in the main cell, 30 runs: 28 to 118 s each on 8 vCPUs (AMD EPYC).", "HSE06 band edges, in the primitive cell (8 atoms): 8 s on 32 vCPUs (AMD EPYC).", "r²SCAN band edges, in the primitive cell, 2 runs (8 atoms): 6 to 10 s each on 32 vCPUs (AMD EPYC).", "HSE06 relaxation, in the main cell, 9 runs: 5 to 12 s each on one H100.", "r²SCAN single point, in the main cell on 2×2×2 k-points, 22 runs: 32 to 114 s each on 16 vCPUs (AMD EPYC).", "r²SCAN single point, in the main cell, 8 runs: 20 to 58 s each on 8 vCPUs (AMD EPYC).", "r²SCAN relaxation, in the large cell: 31 s on 32 vCPUs (AMD EPYC).", "r²SCAN relaxation, in the large cell, 4 runs: 4 to 7 s each on one H100."]}